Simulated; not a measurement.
{"formula": "MgGa2Se2S2", "space_group": "R-3m", "property": "self-trapping of a carrier as a small polaron", "of": {"carrier": "electron"}, "method": {"name": "r²SCAN+rVV10 supercell at one k-point, searched from several distortions in PBEsol, with the carrier's self-interaction avoided by taking its energy from an orbital of the distorted, neutral cell and its forces from a run with a twentieth of it, and corrected for the cell's size", "program": "VASP 6.6.1, with our DFT code for the permittivities, and pydefect 0.10.1 for the correction", "known_error": "In 34 cases in oxides and halides, of which only three were free holes, it agreed with measurement on whether a carrier traps itself."}, "notes": ["A starting distortion around a single atom was calculated for Ga, and for no other element.", "The remaining notes are on the crystal's structure and ground state.", "The gap in r²SCAN+rVV10 is typically 20 to 30% too narrow, by our tests."], "values": {"trapping_energy_eV": 0.0}, "structure": {"cell": {"a": 3.806, "c": 37.604}, "sites": [["Mg", "3a", 0, 0, 0], ["Ga", "6c", 0, 0, 0.2401], ["Se", "6c", 0, 0, 0.1227], ["S", "6c", 0, 0, 0.2982]], "relaxed_in": "r²SCAN+rVV10", "starting_structure": "a calculated one, made by putting other elements into a structure from the Materials Project or the Crystallography Open Database and relaxing it with the learned potential PET-OMat"}, "ground_state": {"method": "r²SCAN+rVV10", "program": "our DFT code", "energy_above_hull_meV_per_atom": 0, "magnetic_order": "none"}, "notes_on_the_results": {"notes": ["The supercell has 49 atoms, and its images lie 10.1 Å apart. In that cell, at one mean-value k-point, away from Γ, VASP relaxed two starting distortions with PBEsol, and then with r²SCAN+rVV10 the lowest that stayed localised and the likeliest that didn't. In r²SCAN+rVV10, at that k-point, the undistorted cell's lowest empty orbital is 60% on Ga, 31% on Se and 8% on S, counting only what lies within spheres about the atoms, which would miss much of it if it is s-like.", "No self-trapped electron was found. Held on a single Ga (one with 1 S and 3 Se neighbours), it costs 0.53 eV more than a free electron at the conduction-band bottom, and is on the verge of spreading out. So the trapping energy is given as 0. A large polaron, wider than the cell, isn't ruled out."]}, "run_times": {"this_property": ["Our DFT code, r²SCAN single point, 2 runs (7 atoms): 6 s (100 k-points) and 8 s (256 k-points) on 4 vCPUs (AMD EPYC).", "Our DFT code, r²SCAN single point with band energies, 2 runs (7 atoms, 100 k-points): 6 s (bands at 3 k-points) and 10 s (bands at 59 k-points) on 4 vCPUs (AMD EPYC).", "Our DFT code, r²SCAN DFPT Γ-point phonons, permittivity and Born charges with their ground state (7 atoms, 98 k-points, further k-points of its own for the field's response): 14 s on 16 vCPUs (AMD EPYC).", "pydefect, finite-size charge corrections, 2 runs: 2 to 4 s each on 4 vCPUs (AMD EPYC)."]}}